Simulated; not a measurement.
{"step": "MoI4* + SiCl3* → MoI3* + SiCl3I*", "face": "Mo₅Si₃(110)", "about": "Part of a network of reactions for the thermal atomic layer deposition of Mo5Si3 on itself. The slab was cut from the crystal at rev-vdW-DF2's lattice (a = 9.661, c = 4.905 Å), and is 6.8 Å thick, with its lowest 39% of atoms held and Si outermost. In rev-vdW-DF2 it had the lowest surface energy of 18 endings of 3 low-index faces that aren't polar, each in its smallest cell, at chemical potentials midway between those of the film's equilibria with its two neighbouring solids. In rev-vdW-DF2's tests of this slab with Cl, CO and an adatom, a finer k-mesh than the energies' moved an energy of adsorption by up to 0.01 eV (0.7%), a wider cell (where the site was the same) by 0.010 eV (0.5%), and more held layers by 0.11 eV (5.8%), where the percentages are of those energies' mean size.", "method": "Plane-wave PAW DFT in our DFT code. rev-vdW-DF2 made the structures and vibrations, from starts that learned potentials proposed, and r²SCAN+rVV10, optB88-vdW and RPBE are single points on those structures. optB88-vdW is close kin to rev-vdW-DF2, so their agreement shows little, and RPBE has no dispersion, so it binds large fragments too weakly. A star marks what is adsorbed. Each fragment is alone in its cell on a clean face, where a film that grows is crowded and rough. Energies are electronic, with no zero-point energy unless they say so. The slab is Mo30Si24, with its lowest 21 atoms held, in a cell of 1.01 nm² by 25 Å, with a dipole correction. Its k-mesh is 2×2 shifted for structures and 3×3 for energies, which are extrapolated from a Gaussian smearing of 0.2 eV. Each energy had a search for lower electronic states. rev-vdW-DF2's also tested for a magnet, and the other methods have spin only where it found one. Wavenumbers are with the slab held still, so by the reduced mass the stretch of a bond to one of its atoms is too low, by up to about half where that atom is much the lighter. Reactants and products are each at their lowest found, and apart, from runs that aren't among those timed here. For a metal complex that any cycle doses, a whole silane, H2, O2, O3 and N2O, that is only among the forms in which it lands from the gas. Atoms count as bonded within 1.22 times the sum of their covalent radii plus 0.1 Å, and hollows of different stacking aren't told apart.", "search": "The learned potential PET-MAD began 36 scans and 80 guesses with the bonds half made, and refined the lowest. Another learned potential climbed from 32 copies of the lowest tops. DFT tried 1 of the lowest paths, and a lower one may exist. Moves between sites and conformers are taken to be faster than the step. One calculator jumped between all these structures, which is the likely cause of any warning on its trajectory's energy.", "known_errors": ["Against 15 barriers of small molecules on Ru, Rh, Ir and NiAl, derived from measurements (three are those of functionals that match molecular beams, one of them RPBE), the mean absolute error was 0.41 eV (46% of the mean size) in rev-vdW-DF2, 0.50 (55%) in r²SCAN+rVV10, 0.35 (39%) in optB88-vdW and 0.16 (18%) in RPBE. On average rev-vdW-DF2 put the 7 from the gas 0.56 eV (77%) too low, the 5 splittings on the surface 0.29 eV (31%) too low and the 3 recombinations 0.28 eV (22%) too high. In rev-vdW-DF2, 29 differences between them of over 0.2 eV (0.87 on average) were 58% off, and 86% had the right sign. So rev-vdW-DF2 missed our pass mark (0.2 eV and 25%, with differences under 50% off and 85% right in sign). RPBE met it. Trends between faces are barely tested. No measured case had a halogen, a precursor or a large ligand, or was on Mo or a silicide.", "In all 26 whole reactions that were checked against tabulated enthalpies (of metal halides, carbonyls and RuO₄), all four methods put the way from the gaseous precursor to the film too far uphill, by a mean 1.6 to 1.9 eV a molecule (47% to 57% of the mean size). Their spread doesn't show this error, and how it's shared among the steps is unknown.", "A random 162 steps were searched again on PET-MAD alone, about three times as hard and from another seed. In rev-vdW-DF2 its top was over 0.1 eV lower (about 14% of a typical barrier) in 24, and that much higher in 11. Only 10 of the lower ones were converged saddles that lead to the products, and those were at most 0.5 eV lower.", "As a test of the program alone, VASP made r²SCAN+rVV10 single points on the same structures for 1099 steps of smaller fragments without spin. Its barriers differed from our DFT code's by a mean 0.004 eV (0.6% of their mean size), and by at most 0.03."], "outcome": "On the lowest proposed path DFT couldn't converge this step's saddle, so the barrier is only an estimate, which may be too high or too low. The top is no stationary point: DFT relaxed it with its reacting coordinates held where PET-MAD's path was highest, and with springs on any other bond within the adsorbate that was about to part. ", "reaction_energy_eV": {"rev-vdW-DF2": -0.47, "r²SCAN+rVV10": -0.62, "optB88-vdW": -0.36, "RPBE": -0.66, "range": "0.30 eV, 57% of their mean size (0.26 eV without RPBE)", "signs": "agree"}, "in_rev-vdW-DF2": {"apart": {"MoI4*": "Mo to 1 Mo and 2 Si; I to 2 Mo; I to 1 Si (×2)", "SiCl3*": "Cl to 1 Mo; Si to 1 Mo", "MoI3*": "Mo to 3 Mo and 3 Si; I to 2 Mo (×2)", "SiCl3I*": "I to 2 Mo"}, "at_the_top": {"bonds_to_the_slab_Å": {"Mo1–Mo(s)": [2.46, 2.47], "Mo1–Si(s)": [2.7], "I2–Si(s)": [2.69], "I4–Si(s)": [2.69], "I5–Mo(s)": [2.82, 2.82], "I5–Si(s)": [2.92]}, "own_bonds_Å": {"Mo1–I2": 3.15, "Mo1–I3": 2.7, "Mo1–I4": 3.14, "Cl6–Si7": 2.07, "Si7–Cl8": 2.09, "Si7–Cl9": 2.07}, "bader_charge_e": -0.85, "bader_charges_e": {"Mo1": 0.56, "I2": -0.35, "I3": -0.36, "I4": -0.35, "I5": -0.2, "Cl6": -0.71, "Si7": 2.0, "Cl8": -0.73, "Cl9": -0.71}, "work_function_eV": {"clean": 4.92, "with_it": 5.36}, "d_band_centre_of_the_bonded_atoms_when_clean_eV": -0.32, "largest_move_of_a_slab_atom_Å": 0.11, "wavenumbers_cm-1": "18i 19 19 24 29 32 35 37 45 48 50 55 57 66 72 95 100 106 124 152 154 156 189 213 384 508 529", "structure_Å": "Mo1 0.00 0.00 1.01; I2 -2.48 -1.12 2.59; I3 1.66 -1.55 2.46; I4 0.95 2.54 2.60; I5 -2.63 2.43 1.39; Cl6 -3.22 5.34 4.42; Si7 -4.56 4.26 3.27; Cl8 -6.00 5.60 2.56; Cl9 -5.53 2.90 4.49; Si(s) -1.36 1.25 -0.96; Mo(s) 1.31 0.69 -0.96; Mo(s) -0.61 -1.37 -0.96; Si(s) -2.88 -2.01 0.09; Si(s) 1.79 3.01 0.08; Mo(s) -2.30 4.00 -0.94; Mo(s) -4.17 1.99 -0.94"}}, "notes": ["SiCl3I* is taken as it lands from the gas, with no full bond from its Si to the slab. A form with one may be much lower, and may be the one in which it lands on another face."], "run_times": ["a search for a fragment's poses with the learned potential PET-MAD (59 atoms): 1,057 s on 16 vCPUs (AMD EPYC).", "a search for a step's saddles with the learned potential PET-MAD (63 atoms): 2,549 s on 16 vCPUs (Intel Xeon).", "rev-vdW-DF2 search for a saddle and its ends in our DFT code, with the learned potential PET-MAD choosing the steps, 2 runs (63 atoms): 1,314 to 1,713 s each on 16 vCPUs (Intel Xeon).", "rev-vdW-DF2 relaxation of a slab in our DFT code (54 atoms): 20 s on 16 vCPUs (AMD EPYC).", "rev-vdW-DF2 single point on a slab in our DFT code, with a search for lower electronic states, 3 runs (54 to 63 atoms): 17 to 476 s each on 16 vCPUs (AMD EPYC, Intel Xeon).", "r²SCAN+rVV10 single point on a slab in our DFT code, with a search for lower electronic states, 2 runs (54 to 63 atoms): 51 to 157 s each on 16 vCPUs (AMD EPYC, Intel Xeon).", "optB88-vdW single point on a slab in our DFT code, with a search for lower electronic states, 2 runs (54 to 63 atoms): 41 to 60 s each on 16 vCPUs (Intel Xeon).", "RPBE single point on a slab in our DFT code, with a search for lower electronic states, 2 runs (54 to 63 atoms): 28 to 41 s each on 16 vCPUs (AMD EPYC, Intel Xeon).", "searches for saddles and their ends with a learned potential, and not DFT (63 atoms): 54 s on one shared H100.", "rev-vdW-DF2 force constants of an adsorbate by finite differences in our DFT code, 2 runs (63 atoms): 413 to 566 s each on 16 vCPUs (Intel Xeon)."]}